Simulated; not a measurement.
{"material": "amorphous SiO₂/largely crystalline HfO₂ with an oxide layer of 75% Zr and 25% Ti", "family": "dipole layers between amorphous silica and largely crystalline hafnia", "design": {"dopant": "Zr", "codopant": "Ti", "share": 25}, "added_cations_1e14_per_cm2": {"Ti": 1.81, "Zr": 5.44}, "method": "Learned potentials made this structure. NEP89 quenched the two films, and PET-MAD relaxed them, and then, with every mass set to 25 u, melted the middle of the stack at 5000 K, held it at 3200 K for 4.5 ps, cooled it to 1400 K in 9 ps and then to 100 K, and relaxed it. r²SCAN at 500 eV (PAW, Γ point, dipole correction) then relaxed it for up to 12 steps, towards 0.12 eV/Å. Atoms tagged 0 stayed where the potentials put them, and those tagged 2 moved as one body. The undoped stacks' and crystalline oxides' values were calculated beforehand in the DFT code, with the same PAW files. A threshold shift is the vacuum step of a blank, which is the same stack with a layer of HfO₂, less this stack's.", "check_against_measurements": "This method missed its check: for six elements, differences between mean shifts were 0.32 V off, where 0.25 was allowed and predicting no change gives 0.44. That supports a large change's direction, and not its size. The other quantities are unchecked. Measured with Ti alone, in other stacks: about +0.25 V for 1 nm of its oxide (Maeng et al., Applied Physics Letters 96, 082905, 2010). No measured shift was compared for Zr.", "limits": "There is no silicon channel, gate metal or fixed charge, and the layer was put at the interface by hand. The potentials have no explicit long-range electrostatics. PET-MAD's energies favour large dipoles more than r²SCAN's do, so it probably exaggerates differences between layers. The slab's free faces can set its gap. The melt's height is fixed by an assumed volume for each oxide, which the added thickness mostly repeats.", "note": "This is one small glass. Its step scatters from glass to glass by 0.6 to 1.2 V, depending on the layer, so only the mean of many is a prediction. A state's shares are as the DFT code divides it among the atoms, and another division would give other shares.", "zero_of_the_shifts": "The blank only adds HfO₂ to HfO₂, which should shift nothing, yet its vacuum step lies 0.26 ± 0.05 V from that of the stack with no layer, for an unknown cause. So the zero of these shifts is unsure by about that much, and those from the blank were mostly more negative than the measured ones. This layer's mean shift is negative from the blank and positive from the stack with no layer, so the calculation doesn't show which way it moves a threshold.", "threshold_shift_of_all_cells_V": {"mean": -0.047, "standard_error": 0.061, "cells": 127, "mean_from_the_stack_with_no_layer": 0.218}, "r2SCAN": {"vacuum_step_hafnia_less_silica_eV": -0.551, "slab_gap_eV": 3.414, "highest_filled_state_shares": {"O": 0.95, "Si": 0.0, "Hf": 0.04, "Zr": 0.01, "Ti": 0.0}, "lowest_empty_state_shares": {"O": 0.2, "Si": 0.01, "Hf": 0.01, "Zr": 0.05, "Ti": 0.73}, "threshold_shift_V": -1.042, "largest_force_left_eV_per_angstrom": 0.081, "dopants": {"Ti": {"effective_coordination_number": 3.62, "oxygen_bond_angstrom": 1.838, "share_of_its_oxygens_on_Si": 0.38, "share_of_its_oxygens_on_Hf": 0.12}, "Zr": {"effective_coordination_number": 5.03, "oxygen_bond_angstrom": 2.071, "share_of_its_oxygens_on_Si": 0.24, "share_of_its_oxygens_on_Hf": 0.52}}, "Si_O_Si_bridges": 43, "oxygens_on_one_Si": 9, "O_O_bonds": 0}, "structure_from_the_learned_potentials": {"cell_angstrom": [10.5, 10.5, 29.0], "elements": "O O O Si O O Si O O Si Si Si O O Si Si O Si O Si O Si Si Si O O Si O Si O O O Si Si O O Si O O Si O O Si O O O O O O O O O O Si O Si Si O O Si O O O O O O O O Si O O O O O O O Hf Hf Hf Hf Hf Hf O Hf O Hf O O O O Hf O Hf O O O Hf O O Hf O O O O O O Hf Hf O O O O Hf Hf O O O O O O O O O O Hf O O O O O Hf Hf Hf Hf O Hf O Hf O O O O O Hf Zr O O Ti O O O O Zr O O O O Zr Zr O O Zr O Zr O O O Ti", "tags": "100100001000001110111101111100100010100001000010111100110001100001110101211222212111111212221122221122111111212121212111212221212211222212121221111111111111111111111111", "positions_angstrom": [[9.472, 8.355, 13.379], [1.394, 6.51, 7.39], [8.62, 4.161, 5.132], [0.712, 6.413, 10.896], [8.257, 10.079, 8.672], [5.277, 7.773, 5.604], [3.845, 8.242, 6.172], [9.301, 0.424, 6.57], [5.309, 8.195, 10.173], [4.896, 7.31, 8.882], [1.675, 0.043, 8.758], [8.517, 4.153, 8.26], [9.757, 8.275, 7.304], [2.667, 0.768, 7.721], [8.497, 10.192, 10.265], [7.048, 0.689, 12.058], [6.436, 9.44, 17.758], [6.628, 7.547, 6.458], [4.272, 5.974, 9.586], [2.272, 0.272, 11.922], [4.085, 2.007, 9.923], [7.24, 10.411, 15.14], [4.367, 3.67, 6.175], [6.408, 8.095, 11.368], [9.67, 9.29, 10.86], [2.158, 4.348, 14.664], [8.355, 5.467, 11.203], [1.063, 7.708, 11.832], [2.022, 5.938, 6.007], [6.277, 7.185, 8.025], [7.08, 9.667, 11.114], [3.202, 4.806, 6.04], [3.911, 0.792, 6.71], [8.727, 9.536, 7.221], [6.263, 2.877, 9.763], [3.847, 7.892, 7.776], [0.006, 8.896, 12.253], [3.892, 2.138, 5.752], [4.679, 3.568, 7.764], [0.535, 7.675, 8.11], [0.061, 2.708, 6.301], [7.928, 4.506, 12.431], [7.195, 4.681, 5.802], [7.486, 8.92, 6.39], [1.434, 8.998, 8.354], [0.747, 5.16, 5.29], [7.394, 0.252, 13.524], [3.81, 9.864, 5.929], [0.135, 6.986, 9.5], [8.287, 1.122, 11.053], [5.844, 8.249, 12.831], [2.482, 1.774, 12.544], [7.202, 4.192, 7.34], [10.064, 4.243, 5.952], [7.484, 6.895, 11.156], [3.602, 5.482, 11.003], [5.148, 2.332, 8.693], [7.341, 6.294, 5.741], [0.371, 0.977, 8.556], [5.103, 2.739, 10.979], [2.052, 0.167, 10.309], [2.702, 7.331, 5.418], [9.688, 4.899, 7.403], [8.979, 2.593, 8.377], [5.714, 4.137, 5.324], [1.978, 5.399, 10.741], [4.394, 4.106, 11.48], [8.299, 4.854, 9.698], [9.943, 1.676, 7.425], [3.727, 6.502, 12.229], [5.21, 1.019, 7.706], [4.586, 7.011, 15.079], [9.966, 0.854, 23.868], [2.94, 6.684, 20.006], [9.812, 5.78, 17.819], [1.217, 3.247, 21.852], [2.969, 4.664, 22.333], [1.217, 2.002, 23.44], [8.222, 7.246, 23.443], [4.56, 2.379, 19.758], [6.469, 4.666, 22.332], [8.313, 2.598, 19.741], [10.1, 3.246, 16.197], [8.596, 5.869, 19.378], [9.598, 5.752, 14.862], [1.248, 7.584, 20.069], [6.488, 5.177, 20.18], [8.228, 8.496, 21.86], [5.374, 7.544, 18.984], [1.218, 5.775, 22.053], [9.97, 9.911, 22.346], [1.22, 8.496, 21.86], [1.17, 0.179, 19.242], [9.839, 4.154, 20.205], [9.973, 8.543, 23.822], [2.968, 8.545, 23.816], [8.218, 2.0, 23.438], [2.966, 3.297, 23.808], [0.054, 2.723, 13.726], [7.931, 9.546, 19.214], [9.967, 3.296, 23.813], [4.717, 0.526, 22.049], [3.808, 8.761, 17.262], [2.432, 1.789, 19.728], [10.082, 6.679, 20.375], [10.469, 1.989, 19.028], [4.65, 5.784, 19.517], [6.536, 4.347, 16.809], [4.72, 5.779, 22.045], [8.348, 0.948, 18.445], [6.466, 3.296, 23.804], [2.84, 9.702, 20.171], [2.966, 9.913, 22.342], [0.47, 5.062, 16.529], [2.973, 6.102, 23.861], [6.313, 9.873, 20.267], [8.22, 0.523, 22.054], [10.006, 9.91, 20.165], [4.83, 3.713, 15.632], [1.186, 8.673, 18.466], [2.968, 0.856, 23.864], [6.468, 2.117, 20.18], [1.216, 0.524, 22.055], [4.715, 3.252, 21.849], [6.468, 9.914, 22.341], [8.115, 7.672, 18.807], [6.47, 6.102, 23.86], [4.366, 0.814, 18.324], [8.224, 3.247, 21.852], [8.221, 5.776, 22.049], [9.775, 1.46, 17.005], [4.628, 9.422, 19.1], [4.716, 2.002, 23.434], [4.721, 7.249, 23.439], [9.969, 6.101, 23.865], [9.97, 4.662, 22.337], [7.886, 3.901, 18.311], [1.22, 7.248, 23.444], [4.759, 5.693, 17.436], [6.471, 8.544, 23.813], [3.317, 4.174, 20.106], [4.719, 8.501, 21.857], [6.466, 0.856, 23.862], [1.313, 3.467, 19.6], [3.858, 8.148, 13.326], [7.521, 3.509, 15.32], [8.585, 0.541, 15.752], [8.984, 7.627, 15.027], [2.472, 8.765, 14.633], [0.875, 10.202, 12.609], [5.794, 1.706, 12.043], [5.836, 0.625, 15.584], [1.864, 8.595, 16.466], [5.133, 3.183, 18.034], [7.138, 6.234, 16.452], [9.933, 5.701, 11.57], [2.735, 1.723, 15.457], [4.462, 1.787, 16.449], [5.812, 7.722, 16.846], [7.309, 8.755, 15.338], [3.509, 9.803, 12.27], [8.984, 3.959, 14.127], [1.983, 6.527, 16.39], [3.615, 5.398, 15.718], [0.883, 0.286, 17.206], [10.225, 8.233, 16.002], [1.718, 4.149, 17.805], [1.829, 2.614, 14.079]]}, "structure_after_r2SCAN": {"cell_angstrom": [10.5, 10.5, 29.0], "elements": "O O O Si O O Si O O Si Si Si O O Si Si O Si O Si O Si Si Si O O Si O Si O O O Si Si O O Si O O Si O O Si O O O O O O O O O O Si O Si Si O O Si O O O O O O O O Si O O O O O O O Hf Hf Hf Hf Hf Hf O Hf O Hf O O O O Hf O Hf O O O Hf O O Hf O O O O O O Hf Hf O O O O Hf Hf O O O O O O O O O O Hf O O O O O Hf Hf Hf Hf O Hf O Hf O O O O O Hf Zr O O Ti O O O O Zr O O O O Zr Zr O O Zr O Zr O O O Ti", "tags": "100100001000001110111101111100100010100001000010111100110001100001110101211222212111111212221122221122111111212121212111212221212211222212121221111111111111111111111111", "positions_angstrom": [[9.477, 8.419, 13.252], [1.394, 6.51, 7.39], [8.62, 4.161, 5.132], [0.714, 6.43, 10.892], [8.257, 10.079, 8.672], [5.277, 7.773, 5.604], [3.845, 8.242, 6.172], [9.301, 0.424, 6.57], [5.308, 8.229, 10.148], [4.896, 7.31, 8.882], [1.675, 0.043, 8.758], [8.517, 4.153, 8.26], [9.757, 8.275, 7.304], [2.667, 0.768, 7.721], [8.544, 10.251, 10.238], [7.072, 0.748, 11.978], [6.428, 9.605, 17.508], [6.628, 7.547, 6.458], [4.275, 5.981, 9.58], [2.333, 0.345, 11.884], [4.08, 2.025, 9.917], [7.282, 10.477, 15.013], [4.367, 3.67, 6.175], [6.449, 8.156, 11.307], [9.756, 9.392, 10.795], [2.165, 4.49, 14.468], [8.352, 5.527, 11.155], [1.09, 7.752, 11.774], [2.022, 5.938, 6.007], [6.277, 7.185, 8.025], [7.115, 9.723, 11.042], [3.202, 4.806, 6.04], [3.911, 0.792, 6.71], [8.727, 9.536, 7.221], [6.262, 2.893, 9.751], [3.847, 7.892, 7.776], [0.064, 8.97, 12.196], [3.892, 2.138, 5.752], [4.679, 3.568, 7.764], [0.535, 7.675, 8.11], [0.061, 2.708, 6.301], [7.845, 4.577, 12.345], [7.195, 4.681, 5.802], [7.486, 8.92, 6.39], [1.434, 8.998, 8.354], [0.747, 5.16, 5.29], [7.495, 0.297, 13.407], [3.81, 9.864, 5.929], [0.126, 6.978, 9.49], [8.301, 1.194, 10.976], [5.914, 8.318, 12.772], [2.536, 1.871, 12.424], [7.202, 4.192, 7.34], [10.064, 4.243, 5.952], [7.541, 6.98, 11.064], [3.601, 5.503, 10.999], [5.148, 2.332, 8.693], [7.341, 6.294, 5.741], [0.371, 0.977, 8.556], [5.096, 2.765, 10.967], [2.08, 0.171, 10.285], [2.702, 7.331, 5.418], [9.688, 4.899, 7.403], [8.979, 2.593, 8.377], [5.714, 4.137, 5.324], [1.978, 5.413, 10.745], [4.4, 4.134, 11.463], [8.302, 4.888, 9.667], [9.943, 1.676, 7.425], [3.749, 6.539, 12.204], [5.21, 1.019, 7.706], [4.654, 7.144, 14.943], [9.982, 1.015, 23.572], [2.917, 6.815, 19.694], [9.919, 5.887, 17.608], [1.233, 3.408, 21.556], [2.986, 4.826, 22.038], [1.233, 2.163, 23.144], [8.239, 7.408, 23.147], [4.578, 2.528, 19.492], [6.485, 4.827, 22.037], [8.323, 2.723, 19.492], [10.204, 3.358, 15.887], [8.611, 6.009, 19.097], [9.649, 5.807, 14.659], [1.228, 7.713, 19.805], [6.522, 5.31, 19.881], [8.244, 8.657, 21.565], [5.392, 7.691, 18.769], [1.235, 5.936, 21.757], [9.986, 10.072, 22.05], [1.236, 8.658, 21.564], [1.197, 0.331, 18.99], [9.878, 4.32, 19.927], [9.989, 8.704, 23.527], [2.984, 8.706, 23.52], [8.234, 2.161, 23.142], [2.982, 3.458, 23.512], [0.082, 2.805, 13.431], [7.965, 9.66, 18.937], [9.983, 3.457, 23.518], [4.734, 0.688, 21.753], [3.825, 8.893, 17.043], [2.45, 1.944, 19.471], [10.02, 6.894, 20.126], [10.495, 2.137, 18.755], [4.667, 5.943, 19.283], [6.594, 4.432, 16.556], [4.736, 5.94, 21.749], [8.368, 1.072, 18.222], [6.482, 3.457, 23.508], [2.86, 9.855, 19.893], [2.982, 10.074, 22.046], [0.542, 5.203, 16.266], [2.989, 6.263, 23.566], [6.36, 10.016, 19.983], [8.236, 0.684, 21.758], [10.018, 10.062, 19.885], [4.88, 3.837, 15.365], [1.173, 8.82, 18.222], [2.984, 1.018, 23.568], [6.481, 2.261, 19.92], [1.232, 0.686, 21.759], [4.732, 3.414, 21.554], [6.484, 10.075, 22.046], [8.049, 7.773, 18.399], [6.486, 6.264, 23.565], [4.374, 0.958, 18.078], [8.24, 3.408, 21.556], [8.237, 5.937, 21.754], [9.822, 1.61, 16.779], [4.652, 9.566, 18.853], [4.733, 2.164, 23.138], [4.737, 7.41, 23.144], [9.985, 6.262, 23.57], [9.986, 4.823, 22.042], [7.944, 4.018, 18.046], [1.236, 7.409, 23.148], [4.853, 5.799, 17.218], [6.487, 8.706, 23.518], [3.339, 4.323, 19.817], [4.735, 8.662, 21.562], [6.482, 1.017, 23.566], [1.34, 3.616, 19.311], [3.911, 8.238, 13.227], [7.595, 3.487, 15.153], [8.631, 0.601, 15.614], [8.989, 7.648, 14.888], [2.46, 8.843, 14.423], [0.946, 10.261, 12.578], [5.804, 1.742, 12.023], [5.866, 0.706, 15.366], [1.913, 8.701, 16.284], [5.187, 3.283, 17.753], [7.225, 6.298, 16.139], [9.933, 5.712, 11.56], [2.744, 1.85, 15.278], [4.503, 1.9, 16.208], [5.927, 7.806, 16.668], [7.348, 8.825, 15.201], [3.619, 9.931, 12.198], [9.038, 4.003, 13.953], [2.06, 6.638, 16.197], [3.674, 5.503, 15.519], [0.9, 0.421, 16.955], [10.254, 8.248, 15.826], [1.799, 4.24, 17.508], [1.83, 2.746, 13.921]]}, "run_times": ["melt and quench of 2 cells with the learned potential PET-MAD, 64 runs (168 atoms): 2,771 to 4,837 s each on 4 vCPUs (AMD EPYC, Intel Xeon).", "r²SCAN relaxation, 128 runs (168 atoms): 106 to 725 s each on 16 vCPUs (AMD EPYC, Intel Xeon).", "HSE06 single point, 4 runs (168 atoms): 511 to 561 s each on 16 vCPUs (AMD EPYC)."]}